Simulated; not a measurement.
{"film": "amorphous SiO₂ of ordinary density, built by bond switching", "guest": "Ag", "method": "Plane-wave PAW DFT in our DFT code, at Γ, in fixed periodic cells with one added atom of the guest. Many starts were proposed by a learned potential, and r²SCAN found every structure here, with a cutoff of 330 eV, coarse grids and a held total spin. Energies are single points at those structures, with a free spin and the program's search for lower electronic states, in r²SCAN, r²SCAN+rVV10 and PBEsol at 570 eV, and in HSE06 and DD-PBE0 at 510 eV. (The cutoffs are smooth, and the program's warnings quote their upper ends, 10% higher.) Another method may prefer another site, spin or path than r²SCAN's. DD-PBE0 is PBE0 with 1/ε∞ of exact exchange, here 0.47. A full shell with a wide gap was tested for a magnetic state only in r²SCAN. There is no spin–orbit coupling, and no thermal or zero-point term. A cell's highest filled and lowest empty Kohn–Sham levels are given where they lie at the guest, shifted for its images, which can put them outside the gap.", "cells": "The film is modelled by 5 periodic cells, with no surface, which were chosen from 12 for a low energy and a wide gap. Each was built from chosen groups, with no dangling bond, by Wooten, Winer and Weaire's bond switching on our own rough springs, at a chosen 2.2 g/cm³, so its chemistry is assumed, and a deposited film has more defects. The learned potential PET-MAD-S 1.6 then relaxed each, with or without a brief anneal, and kept whichever of 50 or more local disturbances lowered it, and r²SCAN+rVV10 relaxed it to zero stress. This record uses 2 of them.", "check_against_measurements": "We found no measured energy of solution or charge level to check these against. Ten ions' bonds in silica, two silicate glasses and As₂Se₃ were a mean of 3.7% from those in X-ray absorption, and mostly too long, which missed our mark of 3%. The measured ions have compensating charges nearby, which these lack, and six are in a glass of another composition.", "known_errors": "Cells scatter by a median 0.14 eV, and in 10 trials another seed's first search moved the stablest energy by a mean of 0.15 eV (each about 6% of a typical one), and at worst by 0.65 eV. In cells four times as large, 9 energies at charge +1 moved by a mean of 0.02 eV (about 1%), 16 at +2 by 0.10 eV (2%), and 10 at higher charges by 0.25 eV (5%), and at worst by 0.53 eV. About a tenth of charged sites have a potential that is centred away from the guest, and can be further off. VASP's r²SCAN, at the same structures, differed from 21 energies of solution by a mean of 0.04 eV (1.5%). A search twice as hard found a site over 0.1 eV lower for 16 of 81 charges, and ended that much higher for 3. Real films have rarer and deeper sites, and other defects, than a few small cells do, and their density may differ.", "film_alone": {"atoms_in_a_cell": {"Si": 36, "O": 72}, "density_g_per_cm3": 2.27, "r²SCAN_permittivity_at_Γ_as_a_median_of_three_cells": {"static": 3.81, "optical": 2.13}, "gap_at_Γ_eV": {"r²SCAN": 6.45, "r²SCAN+rVV10": 6.32, "PBEsol": 5.72, "HSE06": 7.55, "DD-PBE0": 10.63}}, "definitions": "An energy of solution is that of moving one atom from its own crystal (fcc Ag, relaxed in each semilocal method on a dense mesh), or from the vacuum, to the lowest site found in a cell. Any electrons go to or from the middle of that method's gap. A real contact sets another Fermi level, and each eV higher adds the charge × 1 eV, so a negative energy needn't mean that the metal dissolves. A charge is the whole cell's, and needn't be the guest's oxidation state. Its images are corrected by Kumagai and Oba's scheme. Charges from −1 to +2 were tried. A learned potential relaxed over 100 starts in a cell, in its voids and its bonds, and at each charge r²SCAN relaxed the lowest few and some others. The guest replaces no atom, so a slow reaction with the film could end lower. A charge has values only if r²SCAN leaves no loose electron, hole or spin in the film in at least half of the cells, though the film's own bonds may take up or give a pair of electrons. A level under 0 or over the gap lies in a band. Two of the film's atoms count as bonded up to 0.33 Å over their covalent radii's sum, unless both are Si, Ge, B or P and they share two or more N, O or C neighbours. A bond is listed as broken or made only if their distance also changes by over 0.5 Å, and a metal's contacts with metals, Si or Ge aren't listed.", "stablest_charge_at_mid-gap": {"r²SCAN": "+1", "r²SCAN+rVV10": "+1", "PBEsol": "+1", "HSE06": "+1", "DD-PBE0": "+1"}, "its_mean_energy_of_solution_eV": {"from_its_crystal": {"r²SCAN": 1.67, "r²SCAN+rVV10": 1.58, "PBEsol": 2.0}, "from_the_free_atom": {"r²SCAN": -1.21, "r²SCAN+rVV10": -1.59, "PBEsol": -1.09, "HSE06": -1.06, "DD-PBE0": -1.59}}, "references'_moments_μB": {"the_free_atom": 1.0}, "mean_charge_levels_over_the_valence_edge_eV": {"r²SCAN": {"+2/+1": -0.86, "+1/0": 4.19, "0/−1": 4.69}, "r²SCAN+rVV10": {"+2/+1": -0.85, "+1/0": 4.21, "0/−1": 4.63}, "PBEsol": {"+2/+1": -0.81, "+1/0": 3.81, "0/−1": 3.93}, "HSE06": {"+2/+1": -0.86, "+1/0": 4.9, "0/−1": 5.85}, "DD-PBE0": {"+2/+1": 0.35, "+1/0": 7.01, "0/−1": 8.0}}, "methods_agree_on": {"the_stablest_charge": true, "the_sign_from_its_crystal": true, "the_sign_from_the_free_atom": true}, "by_charge": {"−1": {"mean_from_its_crystal_eV": {"r²SCAN": 4.1, "r²SCAN+rVV10": 4.1, "PBEsol": 4.03}, "mean_from_the_free_atom_eV": {"r²SCAN": 1.23, "r²SCAN+rVV10": 0.93, "PBEsol": 0.94, "HSE06": 2.13, "DD-PBE0": 2.8}, "r²SCAN_lowest_sites": {"cell 1": {"from_its_crystal_eV": 3.86, "charge_correction_in_that_eV": 0.33, "film's_bonds_changed": {"broken": {"Si–O": 1}, "made": {"Si–O": 1}}, "neighbours_Å": "O 2.29, Si 2.31", "guest's_Bader_charge_e": -0.08, "cell's_moment_μB": 0, "highest_filled_level": {"over_the_film's_valence_edge_eV": 3.5, "share_on_the_guest": 0.52}, "atoms_within_3.6_Å_of_the_guest_xyz": "O -0.30 -1.81 -1.38; Si -0.01 2.30 -0.17; O 2.24 -2.11 -0.85; O -1.38 2.77 -0.92; O 1.26 2.77 -1.09; Si -1.86 -2.12 -1.75; O -2.85 -1.68 -0.56; Si 1.02 -2.74 -1.69; O 0.19 3.20 1.21"}, "cell 2": {"from_its_crystal_eV": 4.34, "charge_correction_in_that_eV": 0.33, "film's_bonds_changed": {"broken": {"Si–O": 1}, "made": {"Si–O": 1}}, "neighbours_Å": "O 2.21, Si 2.28", "guest's_Bader_charge_e": -0.09, "cell's_moment_μB": 0, "highest_filled_level": {"over_the_film's_valence_edge_eV": 3.64, "share_on_the_guest": 0.47}, "atoms_within_3.6_Å_of_the_guest_xyz": "O 2.10 0.69 0.06; Si -2.27 -0.16 -0.21; O -0.91 0.64 2.59; Si 2.84 -0.45 -0.85; O 1.98 -0.70 -2.17; O 0.93 2.38 1.68; Si 2.17 2.19 0.67; O -2.78 1.15 -1.11; O -2.66 -1.53 -0.96; O 2.78 -1.75 0.12; O -0.08 -2.38 -2.29; O -3.07 0.01 1.30; Si -0.45 2.19 2.50; Si 0.91 -1.42 -3.11"}}}, "0": {"mean_from_its_crystal_eV": {"r²SCAN": 2.63, "r²SCAN+rVV10": 2.64, "PBEsol": 2.95}, "mean_from_the_free_atom_eV": {"r²SCAN": -0.24, "r²SCAN+rVV10": -0.53, "PBEsol": -0.13, "HSE06": 0.06, "DD-PBE0": 0.11}, "r²SCAN_lowest_sites": {"cell 1": {"from_its_crystal_eV": 2.63, "film's_bonds_changed": "none", "neighbours_Å": "none (the nearest is O at 3.22)", "guest's_Bader_charge_e": 0.1, "cell's_moment_μB": 1.0, "guest's_Hirshfeld_moment_μB": 0.72, "highest_filled_level": {"over_the_film's_valence_edge_eV": 4.02, "share_on_the_guest": 0.72}, "lowest_empty_level": {"over_the_film's_valence_edge_eV": 5.05, "share_on_the_guest": 0.64}, "atoms_within_3.6_Å_of_the_guest_xyz": "O 1.85 -1.86 1.87; O -1.31 1.72 -2.49; O -2.66 2.00 -0.33; O 0.81 -2.66 -1.93; O -2.40 -0.75 -2.54; O 2.51 2.31 1.11"}, "cell 2": {"from_its_crystal_eV": 2.63, "film's_bonds_changed": "none", "neighbours_Å": "none (the nearest is O at 3.21)", "guest's_Bader_charge_e": 0.1, "cell's_moment_μB": 1.0, "guest's_Hirshfeld_moment_μB": 0.73, "highest_filled_level": {"over_the_film's_valence_edge_eV": 3.97, "share_on_the_guest": 0.73}, "lowest_empty_level": {"over_the_film's_valence_edge_eV": 5.02, "share_on_the_guest": 0.66}, "atoms_within_3.6_Å_of_the_guest_xyz": "O -2.64 1.66 0.74; O 2.37 -1.92 -1.29; O -0.32 -1.70 2.84"}}}, "+1": {"mean_from_its_crystal_eV": {"r²SCAN": 1.67, "r²SCAN+rVV10": 1.58, "PBEsol": 2.0}, "mean_from_the_free_atom_eV": {"r²SCAN": -1.21, "r²SCAN+rVV10": -1.59, "PBEsol": -1.09, "HSE06": -1.06, "DD-PBE0": -1.59}, "r²SCAN_lowest_sites": {"cell 1": {"from_its_crystal_eV": 1.67, "charge_correction_in_that_eV": 0.39, "film's_bonds_changed": "none", "neighbours_Å": "O 2.38, O 2.48, O 2.49, O 2.62", "guest's_Bader_charge_e": 0.77, "cell's_moment_μB": 0, "highest_filled_level": {"over_the_film's_valence_edge_eV": -0.57, "share_on_the_guest": 0.68}, "lowest_empty_level": {"over_the_film's_valence_edge_eV": 4.4, "share_on_the_guest": 0.47}, "atoms_within_3.6_Å_of_the_guest_xyz": "O 0.57 2.15 0.83; O 1.48 -1.16 -1.62; O -1.67 0.30 -1.82; O -0.73 -2.46 0.51; O 2.83 -0.17 0.38; O -2.09 2.24 0.84; Si -0.75 2.60 1.67; Si 3.00 -0.82 -1.10; Si -2.13 -1.21 -2.26; O -0.32 2.51 -2.25; O -0.79 -1.99 -2.73; O -2.77 -1.88 -0.97; Si 0.75 -2.39 -2.44; Si -1.55 1.62 -2.79; Si 0.49 -3.55 0.25"}, "cell 2": {"from_its_crystal_eV": 1.66, "charge_correction_in_that_eV": 0.4, "film's_bonds_changed": "none", "neighbours_Å": "O 2.42, O 2.50, O 2.51, O 2.63, O 2.69", "guest's_Bader_charge_e": 0.76, "cell's_moment_μB": 0, "highest_filled_level": {"over_the_film's_valence_edge_eV": -0.47, "share_on_the_guest": 0.64}, "lowest_empty_level": {"over_the_film's_valence_edge_eV": 4.42, "share_on_the_guest": 0.44}, "atoms_within_3.6_Å_of_the_guest_xyz": "O 0.50 -1.29 -1.98; O -0.84 2.35 0.00; O -1.29 0.80 2.00; O 2.12 1.00 -1.19; O -0.76 -2.48 0.71; Si -1.82 2.21 1.31; Si 1.86 -2.09 -1.45; O 1.61 -2.72 0.00; O -2.12 -1.30 -2.04; O -3.11 -1.42 0.39; Si -0.83 -1.58 -2.95; O 0.38 2.54 -2.31; Si 3.45 0.25 -0.64; Si -2.24 -2.36 1.37; Si -0.86 3.14 -1.45"}}}, "+2": {"mean_from_its_crystal_eV": {"r²SCAN": 5.75, "r²SCAN+rVV10": 5.59, "PBEsol": 5.67}, "mean_from_the_free_atom_eV": {"r²SCAN": 2.88, "r²SCAN+rVV10": 2.42, "PBEsol": 2.58, "HSE06": 3.58, "DD-PBE0": 3.37}, "r²SCAN_lowest_sites": {"cell 1": {"from_its_crystal_eV": 5.8, "charge_correction_in_that_eV": 1.38, "film's_bonds_changed": "none", "neighbours_Å": "O 2.21, O 2.24, O 2.38, O 2.52", "guest's_Bader_charge_e": 0.99, "cell's_moment_μB": 1.0, "guest's_Hirshfeld_moment_μB": 0.3, "lowest_empty_level": {"over_the_film's_valence_edge_eV": -1.54, "share_on_the_guest": 0.36}, "atoms_within_3.6_Å_of_the_guest_xyz": "O 0.14 1.80 1.27; O 1.10 -1.56 -1.17; O -1.96 -0.08 -1.34; O 2.34 -0.49 0.79; O -0.71 2.14 -1.76; Si 2.64 -1.22 -0.66; O -1.11 -2.87 0.98; Si -1.93 1.25 -2.33; Si -1.19 2.22 2.15; Si 1.33 2.95 0.94; O -2.52 1.86 1.31; O 2.64 2.09 0.60; Si -2.50 -1.59 -1.76; Si 0.35 -2.83 -1.98; O -1.18 -2.39 -2.25; Si 3.23 0.79 1.37"}, "cell 2": {"from_its_crystal_eV": 5.7, "charge_correction_in_that_eV": 1.39, "film's_bonds_changed": "none", "neighbours_Å": "O 2.31, O 2.35, O 2.44, O 2.50", "guest's_Bader_charge_e": 0.97, "cell's_moment_μB": 1.0, "guest's_Hirshfeld_moment_μB": 0.27, "atoms_within_3.6_Å_of_the_guest_xyz": "O 0.72 -1.08 -1.90; O -0.98 0.91 1.94; O -0.48 -2.29 0.71; O -0.55 2.44 -0.04; O 2.38 1.18 -1.17; O -1.87 -1.12 -2.03; Si -1.52 2.35 1.28; O -2.82 -1.25 0.39; O 1.89 -2.56 0.00; Si 2.14 -1.89 -1.44; Si -1.97 -2.21 1.37; Si -0.57 -1.41 -2.95; Si 0.61 -3.47 0.37"}}}}, "doubts": ["Some of these results are doubtful; see the notes after them."], "notes_on_the_results": {"doubts": ["At charge +2 in cell 1, the program questions the state or energy in HSE06 (gap_may_close).", "At charge +2 in cell 2, the program questions the state or energy in HSE06 (gap_may_close)."]}, "run_times": ["the guest's starting places, by geometry alone, 2 runs: 7 to 8 s each on 4 vCPUs (AMD EPYC 9755).", "relaxations with a learned potential, and not DFT, 16 runs (109 atoms): 5 to 28 s each on one shared H100.", "relaxations at each charge, in r²SCAN at the searches' cutoff, in our DFT code, 2 runs (109 atoms): 64 to 85 s each on one H100.", "single points in r²SCAN, then r²SCAN+rVV10, then PBEsol, with the search for lower states, in our DFT code, 10 runs (108 to 109 atoms): 51 to 263 s each on 8 vCPUs (AMD EPYC, AMD EPYC 9755).", "single points in HSE06, then DD-PBE0, with the search for lower states, in our DFT code, 2 runs (108 atoms): 14 to 21 s each on one H200.", "single points in HSE06, then DD-PBE0, with the search for lower states, in our DFT code, 8 runs (109 atoms): 14 to 31 s each on one H100.", "relaxations of the film with the guest taken out, in r²SCAN at the searches' cutoff, in our DFT code, 2 runs (108 atoms): 211 s each on 4 vCPUs (AMD EPYC 9755).", "the free atom in r²SCAN, in our DFT code (1 atoms): 19 s on 8 vCPUs (AMD EPYC).", "the free atom in r²SCAN+rVV10, in our DFT code (1 atoms): 20 s on 8 vCPUs (AMD EPYC).", "the free atom in PBEsol, in our DFT code (1 atoms): 10 s on 8 vCPUs (AMD EPYC).", "the free atom in HSE06, in our DFT code (1 atoms): 25 s on 8 vCPUs (AMD EPYC).", "the free atom in DD-PBE0, in our DFT code (1 atoms): 43 s on 8 vCPUs (AMD EPYC).", "the guest's own crystal, relaxed in r²SCAN, in our DFT code (1 atoms): 9 s on 8 vCPUs (AMD EPYC).", "the guest's own crystal, relaxed in r²SCAN+rVV10, in our DFT code (1 atoms): 10 s on 8 vCPUs (AMD EPYC).", "the guest's own crystal, relaxed in PBEsol, in our DFT code (1 atoms): 7 s on 8 vCPUs (AMD EPYC)."]}